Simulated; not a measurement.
{"material": "amorphous SiO₂/largely crystalline HfO₂ with an oxide layer of Pm", "family": "dipole layers between amorphous silica and largely crystalline hafnia", "design": {"dopant": "Pm", "codopant": null, "share": 50}, "added_cations_1e14_per_cm2": {"Pm": 7.26}, "method": "Learned potentials made this structure. NEP89 quenched the two films, and PET-MAD relaxed them, and then, with every mass set to 25 u, melted the middle of the stack at 5000 K, held it at 3200 K for 4.5 ps, cooled it to 1400 K in 9 ps and then to 100 K, and relaxed it. r²SCAN in our DFT code at 500 eV (PAW, Γ point, dipole correction) then relaxed it for up to 12 steps, towards 0.12 eV/Å. Atoms tagged 0 stayed where the potentials put them, and those tagged 2 moved as one body. The undoped stacks' and crystalline oxides' values were calculated beforehand in our DFT code, with the same PAW files. A threshold shift is the vacuum step of a blank, which is the same stack with a layer of HfO₂, less this stack's. The learned potential is poor for open 4f shells, so it melted La in place of Pm, and only the DFT relaxation tells the two apart. There Pm is trivalent, with its 4f electrons held in the core, so their levels are left out of the gap.", "check_against_measurements": "This method missed its check: for six elements, differences between mean shifts were 0.32 V off, where 0.25 was allowed and predicting no change gives 0.44. That supports a large change's direction, and not its size. The other quantities are unchecked. No measured shift was compared for Pm.", "limits": "There is no silicon channel, gate metal or fixed charge, and the layer was put at the interface by hand. The potentials have no explicit long-range electrostatics. PET-MAD's energies favour large dipoles more than r²SCAN's do, so it probably exaggerates differences between layers. The slab's free faces can set its gap. The melt's height is fixed by an assumed volume for each oxide, which the added thickness mostly repeats.", "note": "This is one small glass. Its step scatters from glass to glass by 0.6 to 1.2 V, depending on the layer, so only the mean of many is a prediction. A state's shares are as our DFT code divides it among the atoms, and another division would give other shares.", "caution": "Some of these results are doubtful; see the notes after them.", "zero_of_the_shifts": "The blank only adds HfO₂ to HfO₂, which should shift nothing, yet its vacuum step lies 0.26 ± 0.05 V from that of the stack with no layer, for an unknown cause. So the zero of these shifts is unsure by about that much, and those from the blank were mostly more negative than the measured ones.", "threshold_shift_of_all_cells_V": {"mean": -0.532, "standard_error": 0.08, "cells": 127, "mean_from_the_stack_with_no_layer": -0.267}, "r2SCAN": {"vacuum_step_hafnia_less_silica_eV": -0.488, "slab_gap_eV": 4.057, "highest_filled_state_shares": {"O": 0.96, "Si": 0.0, "Hf": 0.04, "Pm": 0.0}, "lowest_empty_state_shares": {"O": 0.5, "Si": 0.0, "Hf": 0.43, "Pm": 0.07}, "threshold_shift_V": 0.034, "largest_force_left_eV_per_angstrom": 0.381, "dopants": {"Pm": {"effective_coordination_number": 5.48, "oxygen_bond_angstrom": 2.387, "share_of_its_oxygens_on_Si": 0.49, "share_of_its_oxygens_on_Hf": 0.54}}, "Si_O_Si_bridges": 40, "oxygens_on_one_Si": 16, "O_O_bonds": 0}, "structure_from_the_learned_potentials": {"cell_angstrom": [10.5, 10.5, 30.0], "elements": "O O Si Si Si O O O Si O O Si O O Si O Si O Si Si O O O O O Si O Si O O O O Si O Si Si O O Si O O O O Si O O O O O O Si O O Si O O O O O O Si O Si O Si Si O O O Si Si O O O O O O O Hf O O Hf O Hf O Hf Hf O Hf O Hf Hf O O Hf O O O Hf O O O O O O Hf O O Hf O O Hf O O Hf O Hf O Hf O Hf Hf Hf O Hf O Hf O O O Hf O O O O O O O O O Hf O O Hf Pm O O O O O O O O Pm O Pm Pm Pm O Pm Pm Pm O O", "tags": "11100011100110011011101000011110000000100010011110101111001111101011100022111121112122111221121122212221122111211111211112212211121212112211111211111111111111111111", "positions_angstrom": [[7.434, 8.371, 10.899], [2.755, 1.761, 13.91], [0.485, 8.048, 9.987], [5.177, 0.056, 7.064], [10.236, 8.836, 7.45], [8.065, 0.122, 8.763], [3.565, 3.836, 12.179], [0.509, 0.315, 12.204], [6.934, 9.449, 11.993], [1.141, 4.42, 7.844], [4.697, 5.555, 5.884], [2.266, 4.068, 11.195], [2.377, 5.03, 16.896], [2.021, 5.082, 5.479], [1.091, 3.98, 6.277], [1.729, 8.748, 10.823], [9.338, 6.201, 16.283], [6.965, 6.523, 7.027], [2.948, 0.226, 14.249], [5.464, 3.438, 9.307], [1.068, 6.692, 9.288], [5.476, 10.496, 8.627], [8.216, 6.546, 9.488], [4.266, 1.364, 6.665], [8.49, 2.088, 7.034], [3.159, 6.142, 6.009], [2.283, 10.496, 5.694], [6.69, 0.652, 9.501], [1.138, 4.801, 12.016], [1.737, 2.77, 10.366], [5.674, 4.264, 10.672], [9.384, 10.019, 6.654], [2.674, 8.983, 6.207], [4.204, 9.258, 6.785], [2.622, 1.268, 6.677], [8.585, 3.684, 6.691], [8.774, 4.814, 7.871], [2.877, 6.382, 7.596], [2.724, 1.718, 9.604], [6.706, 0.15, 6.458], [2.934, 7.616, 5.325], [1.292, 8.655, 7.039], [6.845, 1.054, 14.676], [8.154, 0.487, 7.185], [1.854, 2.555, 6.099], [8.12, 9.733, 13.054], [2.891, 5.024, 9.974], [8.686, 7.51, 16.992], [6.602, 2.278, 9.261], [9.471, 7.399, 7.257], [6.926, 2.605, 14.16], [7.084, 4.106, 6.1], [5.314, 5.578, 12.94], [5.843, 0.074, 15.555], [2.872, 0.535, 10.682], [5.66, 8.673, 12.676], [10.009, 3.853, 5.844], [5.543, 4.683, 8.247], [2.825, 9.733, 12.896], [9.964, 7.597, 11.145], [8.415, 7.098, 10.998], [5.919, 2.911, 12.905], [1.858, 10.199, 11.642], [2.164, 1.002, 8.237], [5.19, 4.167, 12.19], [2.068, 5.464, 8.66], [6.553, 9.113, 15.533], [4.062, 2.591, 9.284], [4.657, 3.954, 17.431], [8.352, 6.4, 7.89], [6.032, 5.204, 6.774], [10.206, 9.215, 9.031], [9.333, 3.263, 23.03], [1.827, 10.123, 22.411], [2.098, 1.61, 20.872], [10.454, 6.574, 15.179], [8.185, 6.182, 12.313], [4.727, 6.807, 19.239], [3.27, 8.524, 22.86], [6.244, 3.48, 15.324], [7.584, 4.454, 20.965], [9.666, 8.649, 18.476], [9.911, 8.607, 24.675], [5.799, 3.395, 21.85], [1.858, 1.528, 24.336], [3.038, 1.487, 22.673], [1.3, 0.329, 17.14], [4.955, 5.512, 21.999], [0.854, 3.44, 17.062], [4.087, 3.305, 22.826], [8.644, 1.344, 22.825], [0.667, 0.094, 20.771], [10.394, 0.299, 18.851], [6.768, 4.679, 23.57], [5.853, 10.42, 21.714], [9.678, 6.735, 19.364], [9.724, 6.957, 22.789], [7.17, 7.67, 24.601], [5.895, 6.543, 23.649], [2.478, 10.402, 18.86], [9.838, 10.098, 22.535], [1.462, 3.479, 22.536], [1.938, 8.575, 24.49], [6.798, 2.08, 22.853], [2.085, 6.874, 18.834], [0.584, 6.85, 24.25], [1.681, 6.739, 22.551], [3.069, 6.811, 14.085], [6.104, 5.99, 20.422], [2.388, 5.081, 20.734], [1.85, 4.954, 24.559], [6.498, 4.566, 16.997], [10.382, 1.614, 16.539], [7.668, 3.102, 18.318], [8.589, 1.365, 19.106], [8.174, 5.383, 15.471], [8.677, 5.167, 22.791], [5.139, 9.612, 19.877], [1.025, 3.344, 20.524], [5.82, 6.316, 16.289], [0.961, 6.787, 20.545], [2.981, 5.1, 22.85], [0.47, 3.312, 24.23], [2.504, 1.989, 16.829], [8.34, 8.466, 23.196], [9.853, 1.346, 24.518], [3.481, 8.652, 19.184], [10.211, 4.94, 20.965], [0.585, 8.884, 17.157], [7.337, 10.26, 23.194], [3.387, 5.121, 18.759], [9.874, 5.137, 24.571], [7.522, 0.828, 20.661], [5.354, 8.315, 22.413], [7.386, 6.858, 22.01], [0.195, 8.697, 20.318], [3.899, 6.69, 23.911], [4.265, 10.447, 23.098], [8.096, 9.908, 18.401], [9.927, 1.697, 21.01], [8.911, 4.783, 19.269], [4.834, 1.615, 21.09], [5.085, 4.193, 19.922], [0.645, 10.196, 24.124], [4.308, 1.733, 18.667], [2.208, 3.425, 18.879], [8.493, 2.768, 13.757], [9.895, 5.052, 17.337], [10.164, 3.129, 18.949], [2.727, 8.168, 20.983], [1.783, 10.128, 15.237], [4.421, 10.439, 14.807], [3.899, 8.477, 17.244], [6.725, 7.032, 14.252], [7.201, 5.79, 18.642], [9.618, 0.635, 13.996], [9.958, 4.823, 13.556], [6.281, 8.301, 17.652], [5.621, 0.574, 17.075], [3.704, 7.415, 12.221], [3.341, 3.637, 15.036], [2.161, 7.355, 16.074], [0.943, 3.765, 15.082], [6.588, 0.277, 11.067]]}, "structure_after_r2SCAN": {"cell_angstrom": [10.5, 10.5, 30.0], "elements": "O O Si Si Si O O O Si O O Si O O Si O Si O Si Si O O O O O Si O Si O O O O Si O Si Si O O Si O O O O Si O O O O O O Si O O Si O O O O O O Si O Si O Si Si O O O Si Si O O O O O O O Hf O O Hf O Hf O Hf Hf O Hf O Hf Hf O O Hf O O O Hf O O O O O O Hf O O Hf O O Hf O O Hf O Hf O Hf O Hf Hf Hf O Hf O Hf O O O Hf O O O O O O O O O Hf O O Hf Pm O O O O O O O O Pm O Pm Pm Pm O Pm Pm Pm O O", "tags": "11100011100110011011101000011110000000100010011110101111001111101011100022111121112122111221121122212221122111211111211112212211121212112211111211111111111111111111", "positions_angstrom": [[7.422, 8.537, 10.842], [2.502, 1.799, 13.713], [0.465, 8.028, 9.976], [5.177, 0.056, 7.064], [10.236, 8.836, 7.45], [8.065, 0.122, 8.763], [3.414, 3.937, 12.21], [0.406, 0.316, 11.986], [6.828, 9.52, 11.992], [1.141, 4.42, 7.844], [4.697, 5.555, 5.884], [2.134, 4.071, 11.185], [1.761, 4.958, 16.65], [2.021, 5.082, 5.479], [1.091, 3.98, 6.277], [1.732, 8.698, 10.805], [8.917, 6.055, 15.923], [6.965, 6.523, 7.027], [2.592, 0.297, 14.194], [5.445, 3.438, 9.313], [1.036, 6.682, 9.256], [5.476, 10.496, 8.627], [8.14, 6.605, 9.458], [4.266, 1.364, 6.665], [8.49, 2.088, 7.034], [3.159, 6.142, 6.009], [2.283, 10.496, 5.694], [6.684, 0.672, 9.499], [0.932, 4.705, 11.969], [1.709, 2.753, 10.335], [5.594, 4.22, 10.704], [9.384, 10.019, 6.654], [2.674, 8.983, 6.207], [4.204, 9.258, 6.785], [2.622, 1.268, 6.677], [8.585, 3.684, 6.691], [8.774, 4.814, 7.871], [2.877, 6.382, 7.596], [2.722, 1.717, 9.602], [6.706, 0.15, 6.458], [2.934, 7.616, 5.325], [1.292, 8.655, 7.039], [6.321, 1.019, 14.513], [8.154, 0.487, 7.185], [1.854, 2.555, 6.099], [7.964, 9.734, 13.125], [2.828, 5.03, 10.001], [8.23, 7.368, 16.609], [6.6, 2.297, 9.225], [9.471, 7.399, 7.257], [6.748, 2.55, 14.181], [7.084, 4.106, 6.1], [5.118, 5.835, 12.747], [5.438, 0.088, 15.541], [2.87, 0.514, 10.657], [5.52, 8.72, 12.571], [10.009, 3.853, 5.844], [5.543, 4.683, 8.247], [2.68, 9.739, 12.884], [9.913, 7.601, 11.11], [8.329, 7.219, 10.944], [5.706, 3.186, 13.098], [1.796, 10.197, 11.565], [2.164, 1.002, 8.237], [5.026, 4.329, 12.197], [2.068, 5.464, 8.66], [6.038, 9.079, 15.471], [4.044, 2.595, 9.247], [3.989, 3.792, 17.033], [8.352, 6.4, 7.89], [6.032, 5.204, 6.774], [10.206, 9.215, 9.031], [8.685, 3.117, 22.767], [1.179, 9.978, 22.148], [1.381, 1.44, 20.62], [10.213, 6.395, 15.024], [8.002, 6.292, 12.208], [4.165, 6.643, 18.96], [2.621, 8.378, 22.597], [6.458, 3.353, 15.528], [6.944, 4.362, 20.743], [9.185, 8.467, 18.135], [9.263, 8.461, 24.412], [5.123, 3.242, 21.5], [1.209, 1.383, 24.073], [2.39, 1.341, 22.41], [0.776, 0.231, 16.907], [4.312, 5.352, 21.709], [0.259, 3.29, 16.783], [3.438, 3.16, 22.563], [7.996, 1.198, 22.562], [-0.056, -0.044, 20.554], [9.847, 0.17, 18.576], [6.12, 4.534, 23.308], [5.212, 10.274, 21.419], [9.246, 6.549, 18.996], [9.076, 6.811, 22.526], [6.522, 7.524, 24.338], [5.247, 6.398, 23.387], [2.105, 10.336, 18.47], [9.19, 9.953, 22.272], [0.814, 3.333, 22.274], [1.29, 8.429, 24.227], [6.146, 1.923, 22.464], [1.566, 6.764, 18.543], [-0.064, 6.704, 23.987], [1.033, 6.593, 22.288], [2.686, 6.543, 14.015], [5.518, 5.915, 20.217], [1.788, 4.951, 20.464], [1.202, 4.808, 24.296], [5.863, 4.414, 17.018], [9.814, 1.475, 16.236], [7.079, 2.995, 18.298], [7.907, 1.14, 18.822], [7.921, 5.463, 14.807], [8.029, 5.021, 22.528], [4.659, 9.337, 19.614], [0.438, 3.22, 20.243], [5.548, 6.141, 16.066], [0.419, 6.667, 20.252], [2.333, 4.954, 22.588], [-0.179, 3.166, 23.968], [1.909, 1.92, 16.598], [7.692, 8.321, 22.933], [9.205, 1.201, 24.255], [2.972, 8.532, 18.897], [9.6, 4.8, 20.721], [0.182, 8.76, 16.89], [6.689, 10.114, 22.931], [2.792, 4.996, 18.488], [9.226, 4.992, 24.308], [6.834, 0.564, 20.332], [4.706, 8.169, 22.15], [6.754, 6.764, 21.749], [-0.393, 8.552, 20.038], [3.251, 6.544, 23.648], [3.617, 10.302, 22.835], [7.568, 9.614, 18.164], [9.165, 1.535, 20.71], [8.349, 4.637, 19.038], [4.146, 1.46, 20.749], [4.53, 4.06, 19.537], [-0.003, 10.051, 23.861], [3.673, 1.653, 18.313], [1.661, 3.298, 18.635], [8.271, 2.616, 13.592], [9.182, 4.829, 16.989], [9.628, 3.016, 18.672], [2.139, 8.044, 20.696], [1.237, 10.226, 14.94], [3.9, 10.494, 15.045], [3.483, 8.275, 17.004], [6.531, 7.122, 14.142], [6.677, 5.767, 18.493], [9.566, 0.684, 13.783], [9.571, 4.755, 13.285], [5.784, 8.035, 17.439], [5.351, 0.68, 17.047], [3.511, 7.518, 12.32], [2.664, 3.795, 14.751], [1.708, 7.203, 15.915], [0.393, 3.606, 14.802], [6.538, 0.374, 11.077]]}, "notes_on_the_results": {"known_limit": "Where our DFT code holds a lanthanide's 4f shell in the core, it uses pslibrary's PAW files with an added f projector. That projector was set by agreement with VASP, so a repeat in VASP isn't wholly independent. "}, "run_times": ["melt and quench of 2 cells with the learned potential PET-MAD, 64 runs (164 atoms): 2,072 to 5,028 s each on 4 vCPUs (AMD EPYC, Intel Xeon).", "r²SCAN relaxation in our DFT code, 128 runs (164 atoms): 156 to 1,005 s each on 16 vCPUs (AMD EPYC, Intel Xeon).", "HSE06 single point in our DFT code, 4 runs (164 atoms): 430 to 716 s each on 16 vCPUs (AMD EPYC, Intel Xeon)."]}